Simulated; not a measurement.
{"formula": "Ba6InGa", "space_group": "I4/mmm", "property": "electric field gradients and quadrupole couplings", "method": {"name": "r²SCAN", "program": "dft", "known_error": "These runs use the DFT code's usual PAW data, as the ground state did."}, "notes": ["The gradients are for atoms at rest. Vzz is the tensor's principal value of largest size. A coupling is the size of eQVzz/h, for the isotope's tabulated quadrupole moment Q (Stone, IAEA, INDC(NDS)-0833, 2021). A site's number counts its element's sites in the structure's order.", "Spin–orbit coupling is left out, which can move the gradients at and beside In. In our tests it moved some heavy elements' by next to nothing, and Bi's in Bi₂Se₃ by over half.", "The gradients are those of the magnetic state, whose order, uneven filling of the orbitals or slight distortion can give a site a gradient or an asymmetry that the structure's symmetry forbids. Where it makes a site's atoms differ, the largest is given. An NQR line leaves out the hyperfine field of that order, which would split it."], "caution": "Some of these results are doubtful; see the notes after them.", "values": {"sites": {"Ba1": {"Vzz_1e21_V_per_m2": -3.44, "asymmetry": 0.0, "isotope": "137Ba", "quadrupole_coupling_size_MHz": 19.6, "highest_NQR_line_MHz": 9.82}, "Ba2": {"Vzz_1e21_V_per_m2": 0.38, "asymmetry": 0.58, "isotope": "137Ba", "quadrupole_coupling_size_MHz": 2.16, "highest_NQR_line_MHz": 1.14}, "In": {"Vzz_1e21_V_per_m2": -4.04, "asymmetry": 0.0, "isotope": "115In", "quadrupole_coupling_size_MHz": 75.4, "highest_NQR_line_MHz": 12.6}, "Ga": {"Vzz_1e21_V_per_m2": -2.99, "asymmetry": 0.0, "Vzz_axis": "along c", "isotope": "69Ga", "quadrupole_coupling_size_MHz": 12.4, "highest_NQR_line_MHz": 6.19}}}, "structure": {"cell": {"a": 5.976, "c": 23.086}, "sites": [["Ba", "4e", 0, 0, 0.2492], ["Ba", "8g", 0, 0.5, 0.0855], ["In", "2a", 0, 0, 0], ["Ga", "2b", 0, 0, 0.5]], "relaxed_in": "r²SCAN", "starting_structure": "a calculated one from the Alexandria database"}, "ground_state": {"method": "r²SCAN", "program": "dft", "energy_above_hull_meV_per_atom": null, "magnetic_order": "antiferromagnetic"}, "notes_on_the_results": {"notes": ["At Ba1, Ba2 and In, a coarser mesh of k-points may change the gradient by up to a quarter, or by 0.04 × 10²¹ V/m² where it is small.", "The remaining notes are on the crystal's structure and ground state.", "DFT often gives a metal weak moments that the real one lacks, so this one's may not be real.", "We don't give the energy above the hull, which is in doubt."]}, "run_times": {"this_property": ["r²SCAN single point with electric field gradients (16 atoms, 256 k-points, spin-polarised): 2.0 min on 16 vCPUs (Intel Xeon).", "r²SCAN single point with electric field gradients on a coarser k-mesh as a check (16 atoms, 144 k-points, spin-polarised): 2.8 min on 4 vCPUs (Intel Xeon).", "Together these used 43 vCPU-minutes."]}}